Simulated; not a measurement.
{"formula": "CrNb4S8", "space_group": "P6_3/mmc", "property": "surface energy and work function", "of": {"face": "(0 0 0 1)", "terminations": ["Cr, with 4 S at 1.46 Å beneath it as cut", "4 S, with 4 Nb at 1.57 Å beneath it as cut"]}, "method": {"name": "r²SCAN on a slab", "program": "dft", "known_error": "In our r²SCAN tests on four faces of Fe and Ni, work functions were 0.25 to 1.0 eV too low, and Fe's mean surface energy matched measurement; other magnets' are untested."}, "notes": ["The slab was started in the crystal's magnetic order, and no other was tried at the face.", "The surface stress is rough: in our test on one face of a metal, it went from 0.8 to 1.9 N/m with the mesh and the thickness.", "The moments are sizes, for each element's outermost atoms, however deep those lie. Each is within a sphere whose radius is about 0.4 of its atom's shortest bond, so a change in that bond at the face changes the value by that alone.", "The cut breaks 7.8 Cr–S (2.42 Å) and 2.6 Cr–Nb (3.03 Å) bonds per nm², for the two new faces together.", "The slab's two sides differ, so its energy and stress are their means, and any pair of numbers is in the order of the terminations.", "The slab is bare and stoichiometric. A learned potential (PET-OMat) chose its cut and starting positions, from which r²SCAN relaxed it, with its middle held. A reconstruction may have been missed, and no other thickness was tried.", "The remaining notes are on the crystal's structure and ground state.", "Without a U, r²SCAN can turn an insulating sulfide or selenide with moments into a metal, as r²SCAN did GaV₄S₈ in our tests, though most such metals had no gap in HSE06 either.", "r²SCAN can give a metal moments that are too large, or that the real one lacks, and can choose the wrong order."], "values": {"mean_surface_energy_J_per_m2": 0.69, "work_function_eV": [3.42, 6.12], "mean_tensile_surface_stress_averaged_over_directions_N_per_m": -0.5, "outer_atoms_move_out_from_slab_middle_A": [{"Cr": -0.14}, {"S": -0.02}], "moment_within_spheres_of_topmost_atoms_μB": [{"Cr": 3.58}, {"Cr": 2.67}], "their_moment_within_spheres_in_the_crystal_μB": [{"Cr": 2.69}, {"Cr": 2.69}]}, "structure": {"cell": {"a": 6.682, "c": 12.106}, "sites": [["Cr", "2a", 0, 0, 0], ["Nb", "2b", 0, 0, 0.25], ["Nb", "6h", 0.4937, 0.9874, 0.25], ["S", "4f", "1/3", "2/3", 0.1185], ["S", "12k", 0.1661, 0.3322, 0.6212]], "relaxed_in": "r²SCAN", "starting_structure": "a calculated one from the Materials Project", "slab": {"atoms": 52, "thickness_A": 12.1, "surface_cell": {"a": 6.68, "b": 11.58, "gamma": 90.0}}}, "ground_state": {"method": "r²SCAN", "program": "dft", "energy_above_hull_meV_per_atom": 0, "magnetic_order": "antiferromagnetic"}, "notes_on_the_results": {"notes": ["Another cut of this face gives 0.64 J/m²."]}, "run_times": {"this_property": ["The learned potential PET-OMat, first guess at the structure, which DFT may not use (52 atoms): 14 s on 4 vCPUs (AMD EPYC).", "The learned potential PET-OMat, screening and relaxations of candidate slabs, 5 runs: from 9 s (at most 96 atoms) to 5.2 min (at most 159 atoms, 6 faces) on 16 vCPUs, summing to 11 min.", "r²SCAN relaxation in a fixed cell, 4 runs (spin-polarised, cell with vacuum): from 1.9 min (52 atoms, 18 k-points, 6 steps) to 23 min (104 atoms, 9 k-points, 15 steps) on 16 vCPUs (AMD EPYC), summing to 33 min.", "r²SCAN single point, 7 runs (spin-polarised): from 91 s (52 atoms, 270 k-points) to 9.6 min (104 atoms, 20 k-points, cell with vacuum) on 16 vCPUs (AMD EPYC), summing to 25 min.", "Together these used 19 vCPU-hours.", "These runs were for 4 cuts of its faces together."]}}